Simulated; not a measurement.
{"formula": "BaSrHfZrO6", "space_group": "F-43m", "property": "elastic stiffness", "method": {"name": "r²SCAN, from the stresses under strains of about 1% with the atoms relaxed, at 0 K", "program": "dft", "known_error": "In our tests of r²SCAN on semiconductors and insulators without moments, the bulk modulus was typically 6% from the measured one (167 crystals), and the shear modulus 4%, mostly too high (57)."}, "notes": ["The constants are the independent ones, in Voigt's notation.", "The first three moduli are a polycrystal's, as Hill's means of Reuss's and Voigt's bounds, and they give the sound speeds and the Debye temperature. The hydrostatic bulk modulus is a single crystal's, in the limit of zero pressure. The minimum conductivity is Cahill's estimate of what vibrations alone would carry in the same solid fully disordered, at high temperature, and isn't the crystal's.", "An elastically stable crystal can still have unstable vibrations.", "The values leave out spin–orbit coupling.", "The remaining notes are on the crystal's structure and ground state.", "The gap in r²SCAN is typically 20 to 30% too narrow, by our tests."], "caution": "The crystal's structure or ground state is in some doubt; see the notes after the results.", "values": {"bulk_modulus_GPa": 161, "shear_modulus_GPa": 99.1, "young_modulus_GPa": 247, "poisson_ratio": 0.24, "elastically_stable": true, "elastic_constants_GPa": {"C11": 318, "C12": 82.4, "C44": 88.2}, "density_g_per_cm3": 6.8, "hydrostatic_bulk_modulus_GPa": 161, "bulk_modulus_bounds_GPa": [161, 161], "shear_modulus_bounds_GPa": [98.2, 100], "universal_anisotropy_index": 0.1, "bulk_over_shear_modulus": 1.62, "young_moduli_along_x_y_z_GPa": [284, 284, 284], "linear_compressibilities_along_x_y_z_per_TPa": [2.07, 2.07, 2.07], "longitudinal_sound_speed_km_per_s": 6.57, "transverse_sound_speed_km_per_s": 3.82, "mean_sound_speed_km_per_s": 4.24, "debye_temperature_K": 518, "minimum_lattice_thermal_conductivity_W_per_m_K": 1.3}, "structure": {"cell": {"a": 8.326}, "sites": [["Ba", "4a", 0, 0, 0], ["Sr", "4b", 0.5, 0.5, 0.5], ["Hf", "4c", 0.25, 0.25, 0.25], ["Zr", "4d", 0.75, 0.75, 0.75], ["O", "24g", 0.0009, 0.25, 0.25]], "relaxed_in": "r²SCAN", "starting_structure": "a calculated one from the Materials Project"}, "ground_state": {"method": "r²SCAN", "program": "dft", "energy_above_hull_meV_per_atom": 26, "magnetic_order": "none"}, "notes_on_the_results": {"notes": ["The remaining notes are on the crystal's structure and ground state.", "Another structure of this formula, one from the Materials Project in space group P2_1, lies 14 meV per atom below the crystal."]}, "run_times": {"this_property": ["r²SCAN relaxation in a fixed cell for the elastic constants, 3 runs (10 atoms, 5×5×5 k-mesh): from 9 s (1 step) to 37 s (8 steps) on 4 vCPUs, summing to 60 s."]}}